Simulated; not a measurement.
{"film": "amorphous In–Ga–Zn oxide (In:Ga:Zn = 2:1:3)", "defect": "two added H, from a split H₂", "method": "Plane-wave PAW DFT in VASP 6.6.1, with the potentials In_d, Ga_d_GW, Zn, O and H, at 450 eV, in a periodic amorphous cell of about 72 metal atoms, made self-consistent at the one k-point (¼, ¼, ¼). Each run begins with a rough one in PBEsol, which in a charged cell gives a BRMIX warning, as it starts from neutral atoms. Every run is a single point at a structure that r²SCAN relaxed in our DFT code, in a cell that a learned potential had quenched. A defect's structure is a minimum from a search about one site. It needn't be the lowest there, nor its charge the stable one. The cell has one defect for about 100 O, and a uniform background cancels any charge. Its O are matched to the perfect film's by the least movement, which also names any vacant site, and a distance from the defect is from the nearest of that site and its H. r²SCAN and LAK are meta-GGAs, and HSE06 is a screened hybrid. A quadrupole coupling, as NMR sees it, is C_Q = eQV_zz/h, where V_zz is the largest principal value in size of the electric field gradient at the nucleus, with the atoms at rest and no spin. η is that tensor's asymmetry, from 0 to 1, and near 1 the sign of C_Q means little. Q is 2.85783 for ²H, −25.58 for ¹⁷O, 772 for ¹¹⁵In, 107 for ⁷¹Ga and 122 for ⁶⁷Zn, in mb (Pyykkö, Mol. Phys. 116, 1328, 2018), the last good to 8%. The cores are frozen, so their polarisation is left out. The atoms described are any H, any hydroxyl's O, the nearest metal to any H on metal and, where electrons are trapped, the nearby metal or pair of metals whose spheres gain most s electrons in r²SCAN. Beside an H, those must also match the metals that hold the electrons in our DFT code. If that leaves no O or no metal, the most changed one is added, which is that within 4 Å whose 1s level the defect moves most, up or down. In, Ga and Zn count as bonded to O within 2.65, 2.35 and 2.5 Å, and to H within 2.45, 2.2 and 2.25, and H to O within 1.3.", "film's_making": "The film is modelled by 7 cubic, periodic and stoichiometric cells of 162 atoms, with no surface and no hydrogen of their own. A learned potential cooled each from a melt, at 10 K/ps from 1,900 to 700 K, at no pressure. 3 more of this film's cells were dropped for beginning to crystallise. r²SCAN relaxed the cells to zero pressure, though a cube keeps a shear stress of about 1 GPa, and aged them: it put a vacancy (neutral, and +2) or a proton at each O, or a hydride beside each metal atom, relaxed, undid that and relaxed again, and kept any form that was over 0.04 eV lower with no O–O or metal–metal bond. A wider search can still find lower ones. A sputtered or ALD film isn't made so, and its structure may differ.", "known_errors": "Against PySCF's r²SCAN with all electrons in 11 small molecules, the gradients at In, Ga and Zn were on average 10 to 12% too small with the usual potentials, and 2 to 4% with semicore ones, which free the next s and p shells. With either they were about 4% too small at O, and 3% too large at H. In four cells of amorphous InGaZnO₄, semicore potentials raised In's by 10%, Ga's by 9% and Zn's by 4%. No value here is corrected for that. In five defects' cells with the usual potentials, a cutoff of 600 eV or four k-points moved an element's in r²SCAN by under 1% on average. No larger cell was tried, and no second code has repeated a film.", "lab_check": "Against seven measured couplings of Zn, Ga and O in crystalline oxides and hydroxides, r²SCAN's median miss was 20%, which misses our bar of 15%, LAK's 20% and HSE06's 18%. r²SCAN's were 20 to 26% too small at three Ga, 43% at the one Zn, and up to 17% too large at three O. With semicore potentials, which we tried afterwards, its median miss was 18%. We found none at In or H, or in a film.", "series": "Quadrupole couplings: split H₂ molecules in amorphous In–Ga–Zn oxide (In:Ga:Zn = 2:1:3)", "cell": {"name": "cell 1, site 151", "atoms_with_no_defect": "In24 Ga12 Zn36 O90", "side_Å": 12.56, "film's_density_g/cm³": 6.06}, "charge": "0", "hydrogen_is": "one H on metal and a hydroxyl", "atoms_within_4_Å_of_the_defect_or_described_below,_by_their_numbers_in_this_cell,_xyz_in_Å": "H 162: 0.00 0.00 0.00; H 163: 0.63 -1.20 -0.83; O 115: -0.32 0.70 0.62; Zn 49: -0.67 -0.81 -1.90; Zn 60: 1.17 -2.71 0.01; Zn 62: 0.88 -0.14 2.06; O 87: -2.12 -1.31 -0.53; O 93: -0.03 1.04 -2.38; In 7: -2.30 0.06 1.23; O 151: 3.00 -2.37 -0.92; O 109: 0.46 -2.03 1.81; In 20: -0.80 2.47 -1.09; O 75: -0.27 -1.92 -3.49; O 108: -0.09 -4.01 -0.78; O 141: 2.70 0.27 1.44; Zn 45: 3.58 -0.72 -0.09; Zn 70: 0.08 -3.66 -2.76; Zn 71: 1.94 1.23 -2.47; Ga 31: 2.60 1.94 0.55; O 128: 1.38 3.01 -0.48; O 150: 3.28 1.05 -1.12; In 14: -2.18 -3.48 -0.53; O 117: -1.25 3.54 0.57; Zn 64: 1.20 -1.39 -4.59; O 120: 2.42 -3.85 1.31; O 84: -2.12 -1.01 3.06; Zn 41: -1.23 -2.63 2.60; O 76: 2.24 0.27 -4.07; O 103: 1.98 -3.95 -3.37", "about_this_form": ["A wider search in r²SCAN has since found a lower form at this site and charge."], "nuclei": [{"nucleus": "²H of atom 162", "is": "a hydroxyl's H", "neighbours_(and_how_many_O_each_metal_has)": "nearest O at 0.988 and 2.54 Å; its O has Zn at 2.05 Å (4 O), In at 2.16 Å (5 O), In at 2.51 Å (6 O); H at 1.59 Å", "C_Q_MHz": {"r²SCAN": 0.232, "LAK": 0.229, "HSE06": 0.234}, "η": {"r²SCAN": 0.07, "LAK": 0.07, "HSE06": 0.07}}, {"nucleus": "²H of atom 163", "is": "an H on metal", "neighbours_(and_how_many_O_each_metal_has)": "Zn at 1.72 Å (4 O), Zn at 1.81 Å (4 O); nearest O at 2.57 and 2.65 Å; H at 1.59 Å", "C_Q_MHz": {"r²SCAN": 0.047, "LAK": 0.048, "HSE06": 0.049}, "η": {"r²SCAN": 0.34, "LAK": 0.34, "HSE06": 0.35}}, {"nucleus": "¹⁷O of atom 115", "is": "a hydroxyl's O", "neighbours_(and_how_many_O_each_metal_has)": "Zn at 2.05 Å (4 O), In at 2.16 Å (5 O), In at 2.51 Å (6 O); H at 0.988 Å", "from_the_defect_Å": 0.99, "in_the_perfect_film": "Zn at 1.96 Å (4 O), In at 2.08 Å (5 O), In at 2.21 Å (6 O)", "moved_from_there_Å": 0.21, "in_the_perfect_film_in_r²SCAN": {"C_Q_MHz": 4.97, "η": 0.41}, "C_Q_MHz": {"r²SCAN": -4.55, "LAK": -4.89, "HSE06": -4.54}, "η": {"r²SCAN": 0.44, "LAK": 0.39, "HSE06": 0.42}}, {"nucleus": "⁶⁷Zn of atom 49", "is": "the nearest metal to an H on metal", "neighbours": "O at 1.98, 2.02, 2.05 and 2.36 Å; H at 1.72 Å; nearest metal Zn at 2.93 Å", "from_the_defect_Å": 1.72, "in_the_perfect_film": "O at 1.94, 1.96, 2.01 and 2.21 Å; nearest metal Zn at 2.88 Å", "moved_from_there_Å": 0.31, "in_the_perfect_film_in_r²SCAN": {"C_Q_MHz": 28.0, "η": 0.8}, "C_Q_MHz": {"r²SCAN": -7.2, "LAK": -7.4, "HSE06": -7.5}, "η": {"r²SCAN": 0.46, "LAK": 0.45, "HSE06": 0.42}}], "other_atoms_within_4_Å": {"columns": "the atom (and its neighbours), its distance from the defect in Å, C_Q in MHz in the perfect film in r²SCAN, the same here in r²SCAN, LAK and HSE06, and η here in r²SCAN", "rows": ["Zn 60 (4 O and 1 H, was 4 O) 1.81 23.6 4.9 4.7 4.6 0.68", "Zn 62 (4 O) 2.25 -10.5 14.5 14.7 14.8 0.46", "O 87 (In2Zn2) 2.54 1.55 1.95 1.89 2.05 0.64", "O 93 (InZn3) 2.60 1.64 -2.24 -2.11 -2.41 0.79", "In 7 (5 O) 2.60 -194 -195 -195 -209 0.92", "O 151 (InGaZn2, was GaZn2) 2.64 -1.99 -1.98 -1.94 -2.00 0.49", "O 109 (InZn3) 2.76 -2.18 -2.05 -1.96 -2.16 0.38", "In 20 (6 O) 2.82 -304 -371 -372 -395 0.29", "O 75 (InZn3) 2.90 -1.58 -1.52 -1.47 -1.54 0.58", "O 108 (In2Zn2) 2.90 -1.48 1.19 1.10 1.29 0.58", "O 141 (GaZn2, was InGaZn2) 3.07 -1.76 1.93 1.86 2.02 0.70", "Zn 45 (4 O) 3.09 18.4 -19.5 -19.8 -20.3 0.86", "Zn 70 (5 O) 3.17 -19.2 -21.0 -21.4 -21.7 0.73", "Zn 71 (4 O) 3.21 18.2 18.9 19.3 19.4 0.80", "Ga 31 (5 O) 3.29 -10.7 -9.8 -9.9 -10.2 0.63", "O 128 (InGa2Zn) 3.34 3.56 3.49 3.42 3.58 0.70", "O 150 (InGaZn2) 3.50 1.96 -1.97 -1.88 -2.12 0.98", "In 14 (6 O) 3.63 -104 95 94 99 0.74", "O 117 (In2Zn) 3.79 3.84 4.67 4.27 4.95 0.94", "Zn 64 (4 O) 3.81 21.4 23.2 23.7 23.6 0.81", "O 120 (InGaZn2) 3.85 -3.14 -3.18 -3.02 -3.37 0.56", "O 84 (In2Zn2) 3.86 -1.95 -2.09 -2.03 -2.26 0.75", "Zn 41 (4 O) 3.90 24.9 24.2 24.6 24.6 0.67", "O 76 (GaZn3) 3.91 -1.48 -1.51 -1.39 -1.64 0.21", "O 103 (InGaZn) 3.98 4.73 -4.19 -3.93 -4.45 0.96"]}, "run_times": ["r²SCAN ground state, with core levels and field gradients, in VASP, 2 runs (162 to 164 atoms): 411 to 709 s each on 16 vCPUs (AMD EPYC).", "LAK ground state, with core levels and field gradients, in VASP (164 atoms): 791 s on 16 vCPUs (AMD EPYC).", "HSE06 ground state, with core levels and field gradients, in VASP (164 atoms): 3,269 s on 16 vCPUs (Intel Xeon)."]}